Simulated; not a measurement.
{"step": "COH* → OH* + C*", "face": "Al₃Sc(111)", "about": "Part of a network of reactions for the thermal atomic layer deposition of Al3Sc on itself. The slab was cut from the crystal at rev-vdW-DF2's lattice (a = 4.094 Å), and is 7.3 Å thick, with its lowest 50% of atoms held and Al and Sc outermost. In rev-vdW-DF2 it had the lowest surface energy of 9 endings of 5 low-index faces that aren't polar, each in its smallest cell, at chemical potentials midway between those of the film's equilibria with its two neighbouring solids. In rev-vdW-DF2's tests of this slab with Cl, CO and an adatom, a finer k-mesh than the energies' moved an energy of adsorption by up to 0.03 eV (2.3%), a wider cell (where the site was the same) by 0.04 eV (2.8%), and more held layers by 0.11 eV (7.6%), where the percentages are of those energies' mean size.", "method": "Plane-wave PAW DFT in our DFT code. rev-vdW-DF2 made the structures and vibrations, from starts that learned potentials proposed, and r²SCAN+rVV10, optB88-vdW and RPBE are single points on those structures. optB88-vdW is close kin to rev-vdW-DF2, so their agreement shows little, and RPBE has no dispersion, so it binds large fragments too weakly. A star marks what is adsorbed. Each fragment is alone in its cell on a clean face, where a film that grows is crowded and rough. Energies are electronic, with no zero-point energy unless they say so. The slab is Al48Sc16, with its lowest 32 atoms held, in a cell of 1.16 nm² by 22.5 Å, with a dipole correction. Its k-mesh is 2×2 shifted for structures and 3×3 shifted for energies, which are extrapolated from a Gaussian smearing of 0.2 eV. Each energy had a search for lower electronic states. rev-vdW-DF2's also tested for a magnet, and the other methods have spin only where it found one. Wavenumbers are with the slab held still, so by the reduced mass the stretch of a bond to one of its atoms is too low, by up to about half where that atom is much the lighter. Reactants and products are each at their lowest found, and apart, from runs that aren't among those timed here. Atoms count as bonded within 1.22 times the sum of their covalent radii plus 0.1 Å, and hollows of different stacking aren't told apart.", "search": "The learned potential PET-MAD began 18 scans and 40 guesses with the bonds half made, and refined the lowest, which it also tried at 24 other places. Another learned potential climbed from 32 copies of the lowest tops. A second search began from a low pose of COH* that DFT had relaxed, and DFT also tried pulling that apart. DFT tried 2 of the lowest paths, and a lower one may exist. Moves between sites and conformers are taken to be faster than the step. One calculator jumped between all these structures, which is the likely cause of any warning on its trajectory's energy.", "known_errors": ["Against 15 barriers of small molecules on Ru, Rh, Ir and NiAl, derived from measurements (three are those of functionals that match molecular beams, one of them RPBE), the mean absolute error was 0.41 eV (46% of the mean size) in rev-vdW-DF2, 0.50 (55%) in r²SCAN+rVV10, 0.35 (39%) in optB88-vdW and 0.16 (18%) in RPBE. On average rev-vdW-DF2 put the 7 from the gas 0.56 eV (77%) too low, the 5 splittings on the surface 0.29 eV (31%) too low and the 3 recombinations 0.28 eV (22%) too high. In rev-vdW-DF2, 29 differences between them of over 0.2 eV (0.87 on average) were 58% off, and 86% had the right sign. So rev-vdW-DF2 missed our pass mark (0.2 eV and 25%, with differences under 50% off and 85% right in sign). RPBE met it. Trends between faces are barely tested. No measured case had a halogen, a precursor or a large ligand, or was on Mo or a silicide.", "A random 162 steps were searched again on PET-MAD alone, about three times as hard and from another seed. In rev-vdW-DF2 its top was over 0.1 eV lower (about 14% of a typical barrier) in 24, and that much higher in 11. Only 10 of the lower ones were converged saddles that lead to the products, and those were at most 0.5 eV lower.", "As a test of the program alone, VASP made r²SCAN+rVV10 single points on the same structures for 1099 steps of smaller fragments without spin. Its barriers differed from our DFT code's by a mean 0.004 eV (0.6% of their mean size), and by at most 0.03."], "outcome": "On the lowest proposed path DFT found no saddle, and its start relaxed straight to the products. The top is no stationary point: DFT relaxed it with its reacting coordinates held where PET-MAD's path was highest, and with springs on any other bond within the adsorbate that was about to part.", "top_above_the_reactants_eV": {"r²SCAN+rVV10": 0.38, "optB88-vdW": 0.44, "RPBE": 0.65}, "reaction_energy_eV": {"rev-vdW-DF2": -2.33, "r²SCAN+rVV10": -2.48, "optB88-vdW": -2.39, "RPBE": -1.99, "range": "0.49 eV, 21% of their mean size (0.15 eV without RPBE)", "signs": "agree"}, "rates": {"about": "By transition-state theory, at kT/h over the highest in free energy of the top and the two sides, with no tunnelling, diffusion or count of equivalent paths. Where two fragments meet, a constant is per site, and is to be multiplied by both coverages. The adsorbate's atoms vibrate harmonically on a rigid slab, with imaginary modes and those under 50 cm⁻¹ raised to that, which understates the entropy of what is loosely bound.", "°C": [200, 300, 400], "forward": {"rev-vdW-DF2_zero_point_change_to_the_top_eV": -0.06, "rev-vdW-DF2_prefactor_over_the_top_at_300_°C_per_s": "8.9e+12", "log10_rate_constant_per_s": {"rev-vdW-DF2": [8.5, 9.3, 9.9], "r²SCAN+rVV10": [9.5, 10.1, 10.6], "optB88-vdW": [8.9, 9.7, 10.2], "RPBE": [6.7, 7.8, 8.6], "range": [2.8, 2.3, 2.0], "range_without_RPBE": [1.0, 0.8, 0.7]}}, "backward": {"rev-vdW-DF2_zero_point_change_to_the_top_eV": -0.03, "rev-vdW-DF2_prefactor_over_the_top_at_300_°C_per_s": "9.3e+12", "log10_rate_constant_per_s": {"rev-vdW-DF2": [-16.7, -11.5, -7.8], "r²SCAN+rVV10": [-17.3, -11.9, -8.2], "optB88-vdW": [-16.9, -11.7, -8.0], "RPBE": [-14.8, -10.0, -6.5], "range": [2.5, 1.9, 1.7], "range_without_RPBE": [0.6, 0.4, 0.4]}}}, "in_rev-vdW-DF2": {"apart": {"COH*": "C to 2 Al and 1 Sc; O to 1 Sc", "C*": "C to 4 Al and 2 Sc", "OH*": "O to 2 Al and 1 Sc"}, "along_the_path": {"top": {"eV_against_the_top_on_the_structures_mesh": 0.0, "parting_C1–O2_Å": 1.66, "bonded": "C to 3 Al and 2 Sc; O to 1 Al"}, "after": {"eV_against_the_top_on_the_structures_mesh": -2.29, "parting_C1–O2_Å": 3.01, "bonded": "C to 3 Al and 2 Sc; O to 1 Al and 1 Sc"}}, "at_the_top": {"bonds_to_the_slab_Å": {"C1–Al(s)": [1.95, 1.97, 2.4], "C1–Sc(s)": [2.5, 2.61], "O2–Al(s)": [1.92]}, "own_bonds_Å": {"C1–O2": 1.66, "O2–H3": 0.98}, "bader_charge_e": -2.42, "bader_charges_e": {"C1": -1.76, "O2": -1.23, "H3": 0.56}, "work_function_eV": {"clean": 4.43, "with_it": 4.03}, "d_band_centre_of_the_bonded_atoms_when_clean_eV": 1.94, "largest_move_of_a_slab_atom_Å": 0.67, "wavenumbers_cm-1": "77i 200 262 290 421 536 674 907 3504", "structure_Å": "C1 0.00 0.00 0.11; O2 0.49 -1.18 1.18; H3 0.11 -1.03 2.08; Sc(s) -0.14 -0.51 -2.33; Sc(s) -0.16 2.59 -0.14; Al(s) -0.34 -2.36 -0.08; Al(s) -1.93 0.30 -0.06; Al(s) 1.80 0.60 -0.35"}}, "notes": ["Another path has a saddle in rev-vdW-DF2, at +0.12 eV from this top."], "doubts": ["Some of these results are doubtful; see the notes after them."], "notes_on_the_results": {"doubts": ["C* has an atom of C sunk below the slab's outer ones, and lies 0.60 eV in rev-vdW-DF2 under its lowest pose without that. Sites under a face weren't sought, so another face's or fragment's may have been missed."]}, "run_times": ["a search for a fragment's poses with the learned potential PET-MAD (67 atoms): 114 s on 16 vCPUs (AMD EPYC).", "a search for a step's saddles with the learned potential PET-MAD, 2 runs (67 atoms): 998 to 1,212 s each on 16 vCPUs (AMD EPYC).", "rev-vdW-DF2 search for a saddle and its ends in our DFT code, with the learned potential PET-MAD choosing the steps, 3 runs (67 atoms): 294 to 1,370 s each on 16 vCPUs (AMD EPYC).", "rev-vdW-DF2 relaxation of a slab in our DFT code (64 atoms): 17 s on 16 vCPUs (AMD EPYC).", "rev-vdW-DF2 single point on a slab in our DFT code, with a search for lower electronic states, 3 runs (64 to 67 atoms): 12 to 144 s each on 16 vCPUs (AMD EPYC).", "r²SCAN+rVV10 single point on a slab in our DFT code, with a search for lower electronic states, 2 runs (64 to 67 atoms): 69 to 211 s each on 16 vCPUs (AMD EPYC, Intel Xeon).", "optB88-vdW single point on a slab in our DFT code, with a search for lower electronic states, 2 runs (64 to 67 atoms): 29 to 33 s each on 16 vCPUs (AMD EPYC).", "RPBE single point on a slab in our DFT code, with a search for lower electronic states, 2 runs (64 to 67 atoms): 14 to 25 s each on 16 vCPUs (AMD EPYC).", "searches for saddles and their ends with a learned potential, and not DFT (67 atoms): 15 s on one shared H100.", "rev-vdW-DF2 force constants of an adsorbate by finite differences in our DFT code (67 atoms): 389 s on 16 vCPUs (Intel Xeon)."]}